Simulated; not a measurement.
{"formula": "ErRh2Ge2", "space_group": "I4/mmm", "property": "orbital make-up of the electronic states", "method": {"name": "r²SCAN, with Löwdin's projections of the states", "program": "our DFT code", "known_error": "In our tests on 61 crystals, our DFT code and VASP agreed within 0.05 eV on a centre and 1 point on a share nine times in ten, but another choice of orbitals often changes a share by 10 to 60% of itself, and typically moves a centre by 0.1 eV, or by 0.3 for an early metal's d and 0.7 for a metal's p."}, "notes": ["Our DFT code projects the states on free atoms' orbitals, made orthogonal by Löwdin's method, and our own script averages over energy, so counts and shares are approximate.", "A shell's centre is the mean energy of the middle 80% of its filled states, over all its element's atoms, and its marks are the means around their 10% and 90% points. Its count includes its share of the bonds, so a formally empty shell has one too.", "Energies are from the Fermi level, and states are counted down to −12 eV, or −17 for Er 5d, Ge 4s and Ge 4p. A shell may have gaps between its marks, so its centre is a mean and needn't be a level. Weight in a distant band can pull a mark far out, and the centre too.", "Densities of states are of both spins, and are converged to about 5%, except beside narrow peaks and in dips. Those at the Fermi level are averaged over about 0.1 eV, so beside a steep edge they take in its tail.", "The rest of the states lies in shells that aren't named, such as most elements' outer s, or in no orbital, as between the atoms. Most metals' empty p shells aren't projected on, so their neighbours' counts and shares take in part of that weight.", "The d shell of Er is wide enough to take in part of the neighbours' states, so its weight in the filled states and at the Fermi level can be too high.", "The remaining notes are on the crystal's structure and ground state.", "Er is calculated as trivalent, with its 4f electrons held in the core, so their moment and levels are left out. Its PAW file is pslibrary's, regenerated with an added f projector that was set by agreement with VASP."], "values": {"filled_shells": {"Er 5d": {"electrons_per_atom": 2.0, "centre_eV": -3.01, "lower_mark_eV": -8.5, "upper_mark_eV": -0.4}, "Rh 4d": {"electrons_per_atom": 8.4, "centre_eV": -3.2, "lower_mark_eV": -5.4, "upper_mark_eV": -1.5}, "Ge 4s": {"electrons_per_atom": 1.3, "centre_eV": -9.81, "lower_mark_eV": -11.3, "upper_mark_eV": -4.9}, "Ge 4p": {"electrons_per_atom": 2.8, "centre_eV": -4.1, "lower_mark_eV": -6.7, "upper_mark_eV": -1.3}}, "states_at_the_fermi_level_per_eV_per_atom": 0.47, "mean_states_per_eV_per_atom_in_ranges_from_the_fermi_level": {"−1.5 to 0 eV": 0.44, "−0.3 to 0 eV": 0.37, "0 to 0.3 eV": 0.5, "0 to 1.5 eV": 0.5}, "shares_at_the_fermi_level_percent": {"Rh 4d": 42, "Er 5d": 29, "Ge 4p": 21, "Ge 4s": 2, "the rest": 6}, "states_at_the_fermi_level_per_eV_per_atom_of_its_element": {"Er 5d": 0.68, "Rh 4d": 0.49, "Ge 4s": 0.023, "Ge 4p": 0.25}}, "structure": {"cell": {"a": 4.092, "c": 10.242}, "sites": [["Er", "2a", 0, 0, 0], ["Rh", "4d", 0, 0.5, 0.25], ["Ge", "4e", 0, 0, 0.3789]], "relaxed_in": "r²SCAN", "starting_structure": "a calculated one from the Materials Project"}, "ground_state": {"method": "r²SCAN", "program": "our DFT code", "energy_above_hull_meV_per_atom": 0, "magnetic_order_without_4f_moments": "none"}, "notes_on_the_results": {"notes": ["Within 1.5 eV of the Fermi level the density of states, per eV and atom and averaged over about 0.1 eV, is highest (0.75) at −1.40 eV. Within 1.5 eV of the Fermi level it is lowest (0.33) at the upper end of that range."]}, "run_times": {"this_property": ["Our DFT code, r²SCAN single point with density of states (5 atoms, 9×9×9 k-mesh, 17×17×17 k-mesh for the density of states): 34 s on 4 vCPUs (AMD EPYC)."]}}